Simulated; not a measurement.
{"what": "The passage of one Fe atom through monolayer 1T-ZrS₂ with no defect.", "series": ["Metals through monolayer 1T-ZrS₂ with no defect (the metal changes)", "Fe through openings in monolayer 1T-ZrS₂ (the opening changes)", "Fe through sheets with no defect (the sheet changes)"], "method": "Plane-wave PAW DFT in our DFT code, with a smooth cutoff about 510 eV, Gaussian smearing of 0.01 eV, a dipole correction and a search for lower electronic states at each minimum and top. Structures, and every value that names no other method, are from r²SCAN+rVV10 on Γ alone, at its own lattice constant. The values of HSE06+rVV10, rev-vdW-DF2, RPBE are single points at those structures, and not their own minima or saddles. HSE06's rVV10 has our DFT code's own fitted damping. RPBE has no dispersion. Each value under energies includes the change that r²SCAN+rVV10 gave on a Γ-centred 3×3 k-mesh. The periodic cell is neutral, with one guest, and the sheet free-standing, with no substrate, metal film or field. Energies are static, with no zero-point or thermal terms, and with collinear spin and no spin–orbit coupling.", "search": "The learned potential PET-MAD-S 1.6 proposed the structures: it dropped the atom on up to ten spots of each face (or of one, where they're alike) and put it at 16 random places in the sheet, all within 2.4 Å of the cell's middle, and relaxed 10 ways through, of which 3 had their minima relaxed in DFT. The minima and tops given here were then relaxed in r²SCAN+rVV10, with every atom free and the cell fixed, the tops by a climbing elastic band. The atom was also dropped on any of the usual sites that those lacked in r²SCAN+rVV10 itself. The path is the lowest over all those hops, which may be joined through copies by symmetry. Hops that looked far lower than the highest weren't climbed. No path was tried on which the atom stays behind in place of one of the sheet's, so a lower route may exist.", "lab_check": "The barriers are unchecked, as we found no measured one for a metal's passage through a known opening. Against related measurements, mostly on supported sheets or bulk crystals, r²SCAN+rVV10 missed two of our marks. Taking a top under the free atom's energy plus 0.3 eV as passable, it gave 4 of 5 reported outcomes (3 of them inferred with DFT's help), but not the only one that was blocked, Au at bilayer silica. For K on graphene it gave a binding 46% (0.46 eV) stronger, and a height just over 7% lower, than those on graphite, against marks of 25% and 7%. It met our marks on 6 bond lengths in graphene's holes (1.2% off on average; 4 are EXAFS fits of N-doped carbon powders) and on adatoms' sites and magnetism (5 of 6 right, but not Co's site).", "known_errors": "The search can miss a lower path or minimum. A second one, with other random starts and twice the effort, moved 5 of 58 random cases' barriers by over 0.1 eV: one down by 0.4 eV (53%), and four up by 8 to 14%. Another learned potential led DFT to a barrier over 0.1 eV lower in 2 of 27 (by 4 to 5%), and to such a deeper minimum in 1 of 28 (by 7% of its binding). Cells about twice as large moved 10 barriers by 0.05 eV on average (1.5% of their mean, but 45% of the smallest), and their binding energies by up to 7%, though the cases that depend most on the k-mesh weren't among them. In 4 cases VASP, on the same structures, differed by up to 0.02 eV in the barrier (at most 8%) and up to 0.13 eV in the binding energy (29% of that one).", "definitions": "A minimum counts if the guest has pulled none of the sheet's atoms from its place, or else only where no other was found. A landing is the lowest such one that an atom dropped from that side relaxed into, which can lie within the sheet, or at which the proposed paths stopped at over 1.9 Å from the middle on that side, if the way from there has the same top. A barrier is the path's top over that landing, so it leaves out the energy to get away again afterwards. The binding energy is the free atom's and the empty sheet's, less that of the deepest minimum that counts, which needn't lie on the path. A height is over the sheet's middle plane, as that lies about the atom. The solid metal is bcc Fe.", "empty_sheet": {"cell": "Zr16S32", "unstrained_lattice_constant_A": 3.678, "faces_are_alike": true, "widest_straight_channel_radius_to_the_nuclei_A": 1.21, "cell_moment_muB": {"r²SCAN+rVV10": 0.0, "HSE06+rVV10": 0.0, "rev-vdW-DF2": 0.0, "RPBE": 0.0}, "highest_filled_and_lowest_empty_level_from_the_upper_vacuum_eV": {"r²SCAN+rVV10": [-6.78, -5.27], "HSE06+rVV10": [-7.12, -5.12]}}, "free_atom_moment_muB": {"r²SCAN+rVV10": 4.0, "HSE06+rVV10": 4.0, "rev-vdW-DF2": 4.0, "RPBE": 4.0}, "energies": {"barrier_from_above_eV": {"r²SCAN+rVV10": 2.81, "HSE06+rVV10": 2.73, "rev-vdW-DF2": 2.58, "RPBE": 2.61}, "binding_energy_eV": {"r²SCAN+rVV10": 3.97, "HSE06+rVV10": 3.05, "rev-vdW-DF2": 4.23, "RPBE": 3.58}, "top_over_the_free_atom_eV": {"r²SCAN+rVV10": -1.16, "HSE06+rVV10": -0.32, "rev-vdW-DF2": -1.66, "RPBE": -0.97}, "deepest_minimum_over_the_solid_metal_eV": {"r²SCAN+rVV10": 0.91}, "top_over_the_solid_metal_eV": {"r²SCAN+rVV10": 3.73}}, "agreement": {"barrier_from_above": "The 4 functionals span 0.23 eV (8% of r²SCAN+rVV10's value), and agree on the sign.", "binding_energy": "The 4 functionals span 1.18 eV (30% of r²SCAN+rVV10's value), and agree on the sign.", "top_over_the_free_atom": "The 4 functionals span 1.34 eV (116% of r²SCAN+rVV10's value), and agree on the sign."}, "rates": {"about": "log₁₀ of the passages a second of an atom at the upper landing, by Arrhenius's law with an assumed, and not calculated, attempt frequency of 10¹³ per second. It leaves out getting away on the far side, and the atom's leaving by easier ways.", "at_100_C": {"r²SCAN+rVV10": -25.0, "HSE06+rVV10": -23.9, "rev-vdW-DF2": -21.8, "RPBE": -22.3, "spread_in_decades": 3.1}, "at_400_C": {"r²SCAN+rVV10": -8.0, "HSE06+rVV10": -7.4, "rev-vdW-DF2": -6.3, "RPBE": -6.5, "spread_in_decades": 1.7}}, "landing_from_above": {"height_A": 1.99, "nearest_neighbours_A": {"S": [2.22, 2.22, 2.22], "Zr": [2.88, 2.88, 2.89]}, "guest_hirshfeld_moment_muB": 2.65, "guest_bader_charge_e": 0.64, "largest_move_of_a_sheet_atom_A": 0.09, "cell_moment_muB": {"r²SCAN+rVV10": 2.0, "HSE06+rVV10": 2.0, "rev-vdW-DF2": 2.0, "RPBE": 2.0}, "highest_filled_and_lowest_empty_level_from_the_upper_vacuum_eV": {"r²SCAN+rVV10": [-5.88, -5.01], "HSE06+rVV10": [-5.78, -4.82]}}, "top_of_the_path": {"height_A": -0.2, "nearest_neighbours_A": {"S": [2.18, 2.4, 2.4], "Zr": [2.48, 2.62, 2.62]}, "guest_hirshfeld_moment_muB": 2.49, "guest_bader_charge_e": 0.49, "sheet_bonds_opened": ["S–Zr from 2.57 to 4.55 Å"], "largest_move_of_a_sheet_atom_A": 1.24, "cell_moment_muB": {"r²SCAN+rVV10": 2.0, "HSE06+rVV10": 2.0, "rev-vdW-DF2": 2.0, "RPBE": 2.0}, "highest_filled_and_lowest_empty_level_from_the_upper_vacuum_eV": {"r²SCAN+rVV10": [-5.66, -5.09], "HSE06+rVV10": [-5.75, -4.94]}, "energy_of_bending_the_sheet_alone_eV": 2.44}, "path": {"about": "From above to below, in r²SCAN+rVV10, without the finer mesh. Energies count from the landing from above, and the images' include the smearing's entropy.", "steps": [{"minimum_eV": 0.0, "height_A": 1.99, "nearest_neighbours_A": {"S": [2.22, 2.22, 2.22], "Zr": [2.88, 2.88, 2.89]}}, {"hop": "climbed", "top_eV": 2.73, "images_height_A": [1.99, 1.19, 0.77, -0.2, -1.35, -2.0, -2.32, -2.33, -1.99], "images_eV": [0.0, 0.67, 1.79, 2.73, 2.11, 0.96, 0.61, 1.17, 0.0], "images_cell_moment_muB": [2.0, 2.0, 2.0, 2.0, 2.0, 2.0, 2.0, 2.0, 2.0], "its_dips_relaxed": [{"minimum_eV": 0.61, "height_A": -2.32, "nearest_neighbours_A": {"S": [2.24, 2.24, 2.25], "Zr": [2.46]}}]}, {"minimum_eV": 0.0, "height_A": -1.99, "nearest_neighbours_A": {"S": [2.22, 2.22, 2.22], "Zr": [2.88, 2.88, 2.89]}}], "higher_paths_tops_eV": [2.77, 2.77]}, "structures": {"about": "Cartesian positions in Å, from r²SCAN+rVV10, of the guest and of 24 of the sheet's atoms about its way.", "cell": [[14.714, 0.0, 0.0], [-7.357, 12.742, 0.0], [0.0, 0.0, 17.0]], "empty": ["Zr -0.92 1.59 0.00", "S 0.92 0.53 1.44", "S -0.92 -0.53 -1.44", "S -0.92 3.72 1.44", "S -2.76 2.65 -1.44", "Zr 2.76 -4.78 0.00", "Zr 0.92 -1.59 0.00", "S 2.76 -2.65 1.44", "S 0.92 -3.72 -1.44", "Zr 2.76 1.59 0.00", "S 4.60 0.53 1.44", "S 2.76 -0.53 -1.44", "Zr 0.92 4.78 0.00", "S 2.76 3.72 1.44", "S 0.92 2.65 -1.44", "Zr 4.60 -1.59 0.00", "S -4.60 -2.65 1.44", "Zr -4.60 1.59 0.00", "S -2.76 0.53 1.44", "S -4.60 -0.53 -1.44", "Zr -0.92 -4.78 0.00", "Zr -2.76 -1.59 0.00", "S -0.92 -2.65 1.44", "S -2.76 -3.72 -1.44"], "landing_from_above": ["Fe -0.92 -0.53 1.95", "Zr -0.92 1.57 -0.03", "S 0.96 0.56 1.49", "S -0.92 -0.53 -1.53", "S -0.92 3.69 1.44", "S -2.76 2.66 -1.45", "Zr 2.75 -4.77 0.00", "Zr 0.90 -1.58 -0.03", "S 2.73 -2.64 1.44", "S 0.93 -3.72 -1.45", "Zr 2.77 1.60 -0.04", "S 4.59 0.53 1.44", "S 2.77 -0.53 -1.45", "Zr 0.92 4.77 0.00", "S 2.76 3.71 1.44", "S 0.92 2.66 -1.45", "Zr 4.59 -1.59 0.00", "S -4.57 -2.64 1.44", "Zr -4.61 1.60 -0.04", "S -2.80 0.56 1.49", "S -4.61 -0.53 -1.45", "Zr -0.92 -4.79 -0.04", "Zr -2.73 -1.58 -0.03", "S -0.92 -2.70 1.49", "S -2.76 -3.72 -1.45"], "top_of_the_path": ["Fe -0.40 -0.83 -0.30", "Zr -1.04 1.70 -0.57", "S 0.66 0.58 1.33", "S -1.35 -0.28 -2.18", "S -0.94 3.63 1.21", "S -2.97 2.84 -1.73", "Zr 2.84 -4.85 0.23", "Zr 1.35 -1.84 1.13", "S 3.31 -2.97 2.01", "S 1.06 -3.47 -0.92", "Zr 2.76 1.56 0.05", "S 4.59 0.57 1.60", "S 2.62 -0.78 -0.92", "Zr 0.92 4.76 -0.09", "S 2.70 3.71 1.46", "S 1.09 2.66 -1.58", "Zr 4.70 -1.62 0.23", "S -4.53 -2.59 1.21", "Zr -4.65 1.62 -0.20", "S -2.71 0.50 1.01", "S -4.86 -0.44 -1.73", "Zr -0.89 -4.76 0.05", "Zr -2.91 -1.55 -0.57", "S -1.09 -2.46 1.33", "S -2.68 -3.86 -1.58"]}, "run_times": ["relaxation with r²SCAN+rVV10 in our DFT code (3 atoms): 7 s on 8 vCPUs (AMD EPYC).", "starting structures, relaxed by the learned potential PET-MAD-S 1.6 (48 atoms): 31 s on 4 vCPUs (AMD EPYC).", "r²SCAN+rVV10 relaxations in our DFT code, with searches for lower electronic states, 14 runs (48 to 49 atoms): 28 to 574 s each on 16 vCPUs (AMD EPYC, AMD EPYC 9755, Intel Xeon).", "a search for resting places and paths, by the learned potential PET-MAD-S 1.6 (49 atoms): 697 s on 8 vCPUs (AMD EPYC).", "r²SCAN+rVV10 climbing elastic band in our DFT code, with a search for lower electronic states at its top, 4 runs (49 atoms): 832 to 2,004 s each on 16 vCPUs (AMD EPYC, Intel Xeon).", "single points in our DFT code, with searches for lower electronic states, by r²SCAN+rVV10, rev-vdW-DF2, RPBE, 4 runs (1 to 49 atoms): 236 to 639 s each on 16 vCPUs (AMD EPYC, Intel Xeon).", "HSE06+rVV10 single point in our DFT code, started from r²SCAN+rVV10's, with searches for lower electronic states, 2 runs (49 atoms): 616 to 666 s each on 16 vCPUs (AMD EPYC, Intel Xeon).", "single points in our DFT code, with searches for lower electronic states, by r²SCAN+rVV10 (48 atoms): 49 s on 16 vCPUs (AMD EPYC).", "HSE06+rVV10 single point in our DFT code, started from r²SCAN+rVV10's, with searches for lower electronic states, 2 runs (1 to 48 atoms): 26 to 28 s each on one H200.", "r²SCAN+rVV10 relaxation of the solid metal in our DFT code (1 atoms): 9 s on 8 vCPUs (AMD EPYC)."]}